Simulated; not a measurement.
{"formula": "CsMo3I3Cl4", "space_group": "P-31c", "property": "spin–orbit splittings at the band edges", "method": {"name": "r²SCAN with spin–orbit coupling", "program": "dft", "known_error": "In our tests on 11 semiconductors with no atom heavier than tellurium, r²SCAN's split-off energies were typically 5% under the measured ones (in Carrier and Wei, arXiv:cond-mat/0403409), while its gaps are usually too narrow, and its spin splittings have had only one test against measurement (Sakano et al., arXiv:1205.3005)."}, "notes": ["The bands, and so the gap, were made self-consistent with spin–orbit coupling, with no atom moved.", "The crystal has an inversion, which with time reversal keeps every level twofold, so no band's spins are split.", "Coordinates of k are in the reciprocal axes of the conventional cell.", "The remaining notes are on the crystal's structure and ground state.", "A U works against bonds between atoms of Mo or W, and favours moments in their place. There are such bonds in this crystal, whose energy above the hull may therefore be much too high, unless the competing phases have them too.", "In our tests on five chlorides and bromides, the gap in r²SCAN with a U was up to 1.5 eV too narrow.", "With spin–orbit coupling a gap in r²SCAN+U+rVV10 is usually too narrow, so it needn't be nearer the real one than the gap without."], "caution": "The crystal's structure or ground state is in some doubt; see the notes after the results.", "values": {"r²SCAN_gap_without_the_coupling_eV": 2.76, "r²SCAN_gap_with_the_coupling_eV": 2.64, "valence_top_at": "Γ", "conduction_bottom_at": "near k = (0.5, 0, 0.33)", "valence_spin_splitting_meV": 0, "valence_spin_splitting_coefficient_α_eV_Å": 0, "conduction_spin_splitting_meV": 0, "conduction_spin_splitting_coefficient_α_eV_Å": 0}, "structure": {"cell": {"a": 10.381, "c": 15.657}, "sites": [["Cs", "2b", 0, 0, 0], ["Cs", "2c", "1/3", "2/3", 0.25], ["Mo", "12i", 0.1876, 0.5226, 0.6823], ["I", "12i", 0.0495, 0.3582, 0.0856], ["Cl", "4f", "1/3", "2/3", 0.5562], ["Cl", "12i", 0.0583, 0.3865, 0.816]], "relaxed_in": "r²SCAN+U+rVV10 (U = 2.7 eV on Mo)", "starting_structure": "a calculated one from the Materials Cloud three-dimensional crystals database, as copied in the data set Massive Atomic Diversity"}, "ground_state": {"method": "r²SCAN+U+rVV10", "program": "dft", "energy_above_hull_meV_per_atom": 280, "magnetic_order": "none"}, "notes_on_the_results": {"notes": ["Without the coupling, neither edge is a threefold level that lies clear of the other bands, so no split-off energy is given.", "The remaining notes are on the crystal's structure and ground state.", "The lowest calculated mixture of competing phases rests on the fitted energy of Mo, with which that metal's compounds are usually off by 0.1 eV for each of its atoms, and seldom by over 0.3. Alloys and other metal-rich compounds of Mo are left out in r²SCAN+U+rVV10, and one of them might lower the mixture.", "The ground state's band edges weren't searched for again with spin–orbit coupling, so its gap with that may be too wide."]}, "run_times": {"this_property": ["r²SCAN single point (44 atoms, 12 k-points): 28 s on 4 vCPUs (AMD EPYC).", "r²SCAN single point (44 atoms, 48 k-points): 16 s on 16 vCPUs (AMD EPYC).", "r²SCAN single point with band energies, 3 runs (44 atoms, 12 k-points): from 31 s (bands at 20 k-points) to 52 s (bands at 33 k-points) on 16 vCPUs (AMD EPYC), summing to 2.0 min.", "r²SCAN+SOC single point with band energies (44 atoms, 12 k-points, with a search for the band edges over many further k-points): 61 s on 16 vCPUs (AMD EPYC).", "Together these used 54 vCPU-minutes."]}}